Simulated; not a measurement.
{"formula": "BaBiSb", "space_group": "P2_1/m", "property": "relaxed structure and formation energy", "method": {"name": "r²SCAN+rVV10", "program": "dft"}, "notes": ["A learned potential took the relaxation's first steps, and DFT finished it. No distortion of lower symmetry was looked for, except any that an order of spins or orbitals brings, so the crystal may be unstable against one.", "The values with spin–orbit coupling rest on a further run, with no atom moved. All the others leave it out.", "The hull is built from a list of measured and predicted phases of these elements, in the same method. Most of those were relaxed by a learned potential and then loosely by DFT, which in a few left the potential's cell as it was.", "Without spin–orbit coupling, which lowers free atoms of Tl, Pb, Bi and Po, the cohesive energy is too high.", "The states at the Fermi level are averaged over about 0.1 eV.", "The formation energy is relative to bcc Ba, rhombohedral Bi and rhombohedral Sb."], "caution": "Some of these results are doubtful; see the notes after them.", "values": {"formation_energy_eV_per_atom": -0.865, "energy_above_hull_meV_per_atom": 0, "cohesive_energy_eV_per_atom": 3.39, "band_gap_eV": 0.0, "states_at_fermi_level_per_eV_per_atom": 0.12, "unenhanced_sommerfeld_coefficient_mJ_per_K2_per_mol_of_atoms": 0.28, "density_g_per_cm3": 7.14, "volume_Å3_per_atom": 36.27, "magnetic_order": "none", "formation_energy_with_spin_orbit_eV_per_atom": -0.874, "band_gap_with_spin_orbit_eV": 0.0, "states_at_fermi_level_with_spin_orbit_per_eV_per_atom": 0.12, "dimensions_of_bonding": 3, "is_polar": false, "nearest_neighbours_Å": {"Sb–Sb": 2.94, "Bi–Bi": 3.06, "Ba–Sb": 3.56}, "neighbours": {"Ba": "6 Sb (4 at 3.56, 1 at 3.84 and 1 at 3.90 Å) and 4 Bi (1 at 3.60, 1 at 3.67 and 2 at 3.74 Å)", "Bi": "2 Bi at 3.06 Å (94° apart) and 4 Ba (1 at 3.60, 1 at 3.67 and 2 at 3.74 Å)", "Sb": "2 Sb at 2.94 Å (100° apart) and 6 Ba (4 at 3.56, 1 at 3.84 and 1 at 3.90 Å)"}, "lowest_mixture_of_other_formulas": [{"formula": "BaBi2", "space_group": "P2_1/m", "share_of_atoms": 0.5, "formation_energy_eV_per_atom": -0.817, "structure_is_by_analogy": true}, {"formula": "BaSb2", "space_group": "P2_1/m", "share_of_atoms": 0.5, "formation_energy_eV_per_atom": -0.903, "structure_is_from": "the Materials Project"}], "energy_above_that_mixture_meV_per_atom": -5}, "structure": {"cell": {"a": 5.155, "b": 4.495, "c": 9.623, "beta": 102.55}, "sites": [["Ba", "2e", 0.0877, 0.25, 0.2063], ["Bi", "2e", 0.6897, 0.25, 0.4794], ["Sb", "2e", 0.4553, 0.25, 0.8991]], "relaxed_in": "r²SCAN+rVV10", "before_relaxation": {"source": "a calculated one, made by putting other elements into a structure from the Materials Project or the Crystallography Open Database and relaxing it with the learned potential PET-OMat", "space_group": "P2_1/m", "cell": {"a": 5.162, "b": 4.584, "c": 9.809, "beta": 103.25}, "sites": [["Ba", "2e", 0.0871, 0.25, 0.2043], ["Bi", "2e", 0.6955, 0.25, 0.4812], ["Sb", "2e", 0.4608, 0.25, 0.9011]]}}, "notes_on_the_results": {"notes": ["Learned potentials relaxed some other structures of this formula and put them higher, and DFT didn't calculate them, so one may still be lower. The nearest is in space group Cmcm, and is estimated to lie about 25 meV per atom higher.", "The relaxed crystal is itself among the listed phases, one built by analogy with a form of PuBiSb.", "No moments survive from a start with parallel spins.", "It has no gap, as the valence and conduction bands overlap, by at least 0.31 eV.", "With spin–orbit coupling it has no gap, as the valence and conduction bands overlap by at least 0.26 eV. Without it there is none, as they overlap by at least 0.31 eV. The two overlaps come from different k-points, so a change in them needn't all be the coupling's."], "on_the_method": {"known_error": "On compounds with a large volume per atom in our tests, it missed measured formation enthalpies by 0.06 eV per atom and volumes by 1.7% on average. Its competing phases and elements may have used any of our builds. Put on one zero, their energies agreed within 0.13 meV per atom in nine of ten, but about one magnetic run in fifty ended in another state."}}, "run_times": {"relaxation_and_ground_state": ["r²SCAN+rVV10 single point, 3 runs (6 atoms): from 10 s (144 k-points, light settings) to 18 s (144 k-points, spin-polarised, light settings) on 4 vCPUs (AMD EPYC), summing to 41 s.", "r²SCAN+rVV10 relaxation, 2 runs (6 atoms): 14 s (168 k-points, 8 steps) and 16 s (432 k-points, 5 steps) on 16 vCPUs (AMD EPYC).", "r²SCAN+rVV10 single point with band energies, 2 runs (6 atoms, 224 k-points): 11 s (bands at 65 k-points) and 12 s (bands at 304 k-points) on 16 vCPUs (AMD EPYC).", "r²SCAN+rVV10 single point with band energies (6 atoms, 224 k-points, bands at 20 k-points): 16 s on 4 vCPUs (AMD EPYC).", "r²SCAN+rVV10 single point with density of states (6 atoms, 105 k-points, 840-point k-mesh for the density of states): 14 s on 16 vCPUs (AMD EPYC).", "r²SCAN+rVV10+SOC single point with density of states (6 atoms, 105 k-points, 840-point k-mesh for the density of states): 28 s on 16 vCPUs (AMD EPYC).", "r²SCAN+rVV10+SOC single point with band energies (6 atoms, 105 k-points, bands at 15 k-points): 10 s on 16 vCPUs (AMD EPYC).", "Together these used 32 vCPU-minutes."]}}